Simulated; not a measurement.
{"formula": "SrGa2P2", "space_group": "P6_3/mmc", "property": "relaxed structure and formation energy", "method": {"name": "r²SCAN", "program": "dft", "known_error": "On compounds other than oxides and halides in our tests, it missed measured formation enthalpies by 0.06 eV per atom and volumes by 1.6% on average. Its competing phases and elements may have used any of our builds. Put on one zero, their energies agreed within 0.13 meV per atom in nine of ten, but about one magnetic run in fifty ended in another state."}, "notes": ["A learned potential took the relaxation's first steps, and DFT finished it. No distortion of lower symmetry was looked for, except any that an order of spins or orbitals brings, so the crystal may be unstable against one.", "The hull is built from a list of measured and predicted phases of these elements, in the same method. Most of those were relaxed by a learned potential and then loosely by DFT, which in a few left the potential's cell as it was."], "caution": "Some of these results are doubtful; see the notes after them.", "structure": {"cell": {"a": 3.909, "c": 16.894}, "sites": [["Sr", "2a", 0, 0, 0], ["Ga", "4f", "1/3", "2/3", 0.1776], ["P", "4f", "1/3", "2/3", 0.6213]], "relaxed_in": "r²SCAN", "before_relaxation": {"source": "a guess, made by putting other elements into another crystal's structure, and relaxing or resizing it with learned potentials", "space_group": "P6_3/mmc", "cell": {"a": 3.909, "c": 16.865}, "sites": [["Sr", "2a", 0, 0, 0], ["Ga", "4f", "1/3", "2/3", 0.178], ["P", "4f", "1/3", "2/3", 0.6217]]}}, "values": {"formation_energy_eV_per_atom": -0.791, "energy_above_hull_meV_per_atom": 12, "cohesive_energy_eV_per_atom": 3.64, "band_gap_eV": 0.38, "gap_is_direct": false, "least_direct_gap_eV": 0.88, "density_g_per_cm3": 4.29, "volume_Å3_per_atom": 22.36, "magnetic_order": "none", "dimensions_of_bonding": 3, "is_polar": false, "nearest_neighbours_Å": {"Ga–Ga": 2.45, "Ga–P": 2.45, "Sr–P": 3.05}, "neighbours": {"Sr": "6 P at 3.05 Å [SrP₆ octahedron, angles 80 to 100°]", "Ga": "1 Ga at 2.45 Å and 3 P at 2.45 Å [GaP₃, with angles of 106°]", "P": "3 Ga at 2.45 Å and 3 Sr at 3.05 Å"}, "shortest_distances_of_other_pairs_Å": {"Sr–Ga": 3.75, "Sr–Sr": 3.91}, "lowest_mixture_of_other_formulas": [{"formula": "Sr3Ga2P4", "space_group": "C2/c", "share_of_atoms": 0.514, "formation_energy_eV_per_atom": -1.054, "structure_is_from": "the Materials Project"}, {"formula": "GaP", "space_group": "F-43m", "share_of_atoms": 0.343, "formation_energy_eV_per_atom": -0.526, "structure_is_from": "the Materials Project"}, {"formula": "SrGa4", "space_group": "I4/mmm", "share_of_atoms": 0.143, "formation_energy_eV_per_atom": -0.479, "structure_is_from": "the Materials Project"}], "energy_above_that_mixture_meV_per_atom": 0}, "notes_on_the_results": {"notes": ["With a gap as narrow as this crystal's, r²SCAN can put the wrong valley lowest, as it does in Ge.", "Through its 6 P, Sr shares edges with 6 Sr and 6 Ga, and corners with 6 Ga. Through its 3 P, Ga shares edges with 3 Sr, and corners with 3 Sr and 6 Ga (Ga–P–Ga 106°).", "The formation energy is relative to fcc Sr (ferromagnetic in r²SCAN, unlike the real metal; the moments lower that metal by about 8 meV per Sr atom), α-Ga and black P (measured enthalpies usually start from red P or else from white P, which lies higher).", "The crystal lies 12 meV per atom above another structure of this formula, one built by analogy with a form of SrGa₂As₂, in space group P2/m. That structure has a formation energy of −0.803 eV per atom and 22.4 Å³ per atom, and is listed with 20 atoms in its primitive cell. On its own mesh of k-points, that structure's gap is 0.9 eV in r²SCAN (a full calculation, which looks between those k-points, may find it up to 1 eV narrower, or closed).", "The relaxed crystal is itself among the listed phases, one built by analogy with a form of CaGa₂P₂.", "No moments survive from a start with parallel spins.", "The band gap is indirect, from Γ to M. The least direct gap lies at Γ.", "In r²SCAN, a gap as narrow as this crystal's is often half the real one, or less."]}, "run_times": {"relaxation_and_ground_state": ["The learned potential PET-MAD, first guess at the structure, which DFT may not use (10 atoms): 13 s on 4 vCPUs (AMD EPYC).", "r²SCAN single point, 4 runs (10 atoms): from 10 s (98 k-points, light settings) to 20 s (72 k-points, spin-polarised) on 4 vCPUs (Intel Xeon), summing to 62 s.", "r²SCAN relaxation (10 atoms, 128 k-points, 5 steps): 24 s on 4 vCPUs (Intel Xeon).", "r²SCAN single point with band energies, 2 runs (10 atoms, 128 k-points): 16 s (bands at 8 k-points) and 30 s (bands at 78 k-points) on 4 vCPUs (Intel Xeon).", "Together these used 9.7 vCPU-minutes."]}}